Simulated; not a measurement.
{"formula": "CaAg2Sn2", "space_group": "I4/mmm", "property": "relaxed structure and formation energy", "method": {"name": "r²SCAN", "program": "dft", "known_error": "On alloys and other crystals with few anions or none in our tests, it missed measured formation enthalpies by 0.05 eV per atom and volumes by 1.5% on average. Its competing phases and elements may have used any of our builds. Put on one zero, their energies agreed within 0.13 meV per atom in nine of ten, but about one magnetic run in fifty ended in another state."}, "notes": ["A learned potential took the relaxation's first steps, and DFT finished it. No distortion of lower symmetry was looked for, except any that an order of spins or orbitals brings, so the crystal may be unstable against one.", "The values with spin–orbit coupling rest on a further run, with no atom moved. All the others leave it out.", "The hull is built from a list of measured and predicted phases of these elements, in the same method. Most of those were relaxed by a learned potential and then loosely by DFT, which in a few left the potential's cell as it was.", "In our tests the cohesive energies of 22 transition metals missed by 0.4 eV per atom on average, and a compound carries its elements' errors in proportion.", "The states at the Fermi level are averaged over about 0.1 eV.", "The formation energy is relative to fcc Ca, fcc Ag and grey Sn.", "r²SCAN puts grey tin, the reference for Sn, about 0.1 eV per atom too far below white tin, the metal (against the real difference in Mehl et al., arXiv:2010.07168). So a metal's formation energy can be about 0.1 eV too high for each Sn atom, as our fit to measured intermetallics also finds, with a wide scatter. That changes its energy above the hull only where elemental Sn is a competing phase."], "caution": "Some of these results are doubtful; see the notes after them.", "values": {"formation_energy_eV_per_atom": -0.3, "energy_above_hull_meV_per_atom": 40, "cohesive_energy_eV_per_atom": 3.17, "band_gap_eV": 0.0, "states_at_fermi_level_per_eV_per_atom": 0.34, "unenhanced_sommerfeld_coefficient_mJ_per_K2_per_mol_of_atoms": 0.8, "density_g_per_cm3": 6.69, "volume_Å3_per_atom": 24.5, "magnetic_order": "none", "formation_energy_with_spin_orbit_eV_per_atom": -0.3, "band_gap_with_spin_orbit_eV": 0.0, "states_at_fermi_level_with_spin_orbit_per_eV_per_atom": 0.34, "dimensions_of_bonding": 3, "is_polar": false, "nearest_neighbours_Å": {"Sn–Sn": 2.76, "Ag–Sn": 2.77, "Ca–Sn": 3.49}, "neighbours": {"Ca": "8 Sn at 3.49 Å and 8 Ag at 3.74 Å", "Ag": "4 Sn at 2.77 Å, 4 Ag at 3.21 Å and 4 Ca at 3.74 Å", "Sn": "1 Sn at 2.76 Å, 4 Ag at 2.77 Å and 4 Ca at 3.49 Å"}, "lowest_mixture_of_other_formulas": [{"formula": "CaAgSn", "space_group": "Imm2", "share_of_atoms": 0.6, "formation_energy_eV_per_atom": -0.566, "structure_is_by_analogy": true}, {"formula": "Ag", "share_of_atoms": 0.2}, {"formula": "Sn", "share_of_atoms": 0.2}], "energy_above_that_mixture_meV_per_atom": 40}, "structure": {"cell": {"a": 4.535, "c": 11.911}, "sites": [["Ca", "2a", 0, 0, 0], ["Ag", "4d", 0, 0.5, 0.25], ["Sn", "4e", 0, 0, 0.3839]], "relaxed_in": "r²SCAN", "before_relaxation": {"source": "a calculated one from the Alexandria database", "space_group": "I4/mmm", "cell": {"a": 4.564, "c": 12.033}, "sites": [["Ca", "2a", 0, 0, 0], ["Ag", "4d", 0, 0.5, 0.25], ["Sn", "4e", 0, 0, 0.3842]]}}, "notes_on_the_results": {"notes": ["Learned potentials relaxed some other structures of this formula and put them higher, and DFT didn't calculate them, so one may still be lower. The nearest is in space group C2/m, and is estimated to lie about 5 meV per atom higher.", "The relaxed crystal is itself among the listed phases, one built by analogy with a form of SrAg₂Sn₂.", "No lower state came from starting with parallel spins."]}, "run_times": {"relaxation_and_ground_state": ["r²SCAN single point, 5 runs (5 atoms): from 6 s (243 k-points, light settings) to 10 s (864 k-points) on 4 vCPUs (AMD EPYC), summing to 40 s.", "r²SCAN relaxation (5 atoms, 288 k-points, 5 steps): 15 s on 4 vCPUs (AMD EPYC).", "r²SCAN relaxation (5 atoms, 864 k-points, 5 steps): 8 s on 16 vCPUs (AMD EPYC).", "r²SCAN single point with band energies (5 atoms, 400 k-points, bands at 153 k-points): 15 s on 4 vCPUs (AMD EPYC).", "r²SCAN single point with density of states (5 atoms, 147 k-points, 1,176-point k-mesh for the density of states): 14 s on 4 vCPUs (AMD EPYC).", "r²SCAN+SOC single point with density of states (5 atoms, 147 k-points, 1,176-point k-mesh for the density of states): 12 s on 16 vCPUs (AMD EPYC).", "Together these used 11 vCPU-minutes."]}}